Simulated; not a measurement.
{"fragment": "CNH2", "formula": "CH2N", "face": "tetragonal MoSi₂(110)", "about": "Part of a network of reactions for the thermal atomic layer deposition of MoSi2 on itself. The slab was cut from the crystal at rev-vdW-DF2's lattice (a = 3.215, c = 7.867 Å), and is 6.8 Å thick, with its lowest 50% of atoms held and Mo and Si outermost. In rev-vdW-DF2 its surface energy is 8% above that of the lowest face that was tried, (112), at chemical potentials midway between those of the film's equilibria with its two neighbouring solids. In rev-vdW-DF2's tests of this slab with Cl, CO and an adatom, a finer k-mesh than the energies' moved an energy of adsorption by up to 0.005 eV (0.2%), a wider cell (where the site was the same) by 0.007 eV (0.3%), and more held layers by 0.04 eV (2.1%), where the percentages are of those energies' mean size. The film is taken to be this form of the crystal, though it may grow in another, or be amorphous.", "method": "Plane-wave PAW DFT. rev-vdW-DF2 made the structures and vibrations, from starts that learned potentials proposed, and r²SCAN+rVV10, optB88-vdW and RPBE are single points on those structures. optB88-vdW is close kin to rev-vdW-DF2, so their agreement shows little, and RPBE has no dispersion, so it binds large fragments too weakly. A star marks what is adsorbed. Each fragment is alone in its cell on a clean face, where a film that grows is crowded and rough. Energies are electronic, with no zero-point energy unless they say so. The slab is Mo28Si56, with its lowest 42 atoms held, in a cell of 1.25 nm² by 22.5 Å, with a dipole correction. Its k-mesh is 2×2 shifted for structures and 3×3 for energies, which are extrapolated from a Gaussian smearing of 0.2 eV. Each energy had a search for lower electronic states. rev-vdW-DF2's also tested for a magnet, and the other methods have spin only where it found one. Free molecules and solids were relaxed in rev-vdW-DF2 too, in cells and meshes of their own, and each method has one cutoff for them and the slab. Atoms count as bonded within 1.22 times the sum of their covalent radii plus 0.1 Å, and hollows of different stacking aren't told apart. Wavenumbers are with the slab held still, so by the reduced mass the stretch of a bond to one of its atoms is too low, by up to about half where that atom is much the lighter.", "search": "The learned potential PET-MAD relaxed 40 starts, which were made by docking it at random sites. It then tried 16 changes to the lowest. Another learned potential relaxed 96 more starts. DFT relaxed 4 of the proposed structures.", "known_errors": ["Against 9 binding energies of H, O and small molecules on Ru, Rh and Ir, derived from measurements, the mean absolute error was 0.33 eV (29% of the mean size) in rev-vdW-DF2, 0.49 (43%) in r²SCAN+rVV10, 0.33 (29%) in optB88-vdW and 0.29 (25%) in RPBE. In rev-vdW-DF2, all of them were too strong. RPBE's error is mostly that of NH₃ and two alkanes, which it binds too weakly or not at all. In rev-vdW-DF2, 7 differences between them of over 0.2 eV (0.61 on average) were 25% off, and 100% had the right sign. So rev-vdW-DF2 missed our pass mark (0.2 eV and 25%, with differences under 50% off and 85% right in sign). Trends between faces are barely tested. No measured case had a halogen, a precursor or a large ligand, or was on Mo or a compound.", "A random 75 early fragments were searched again, about three times as hard and from another seed. In rev-vdW-DF2 that found a state over 0.1 eV lower (3% of a mean formation energy) in 6 of them, by at most 0.8 eV. The larger ones among them had had about 50 to 65 starts on PET-MAD, where later ones have 112."], "formation_energy_eV": {"reaction": "CH4(g) + NH3(g) → CNH2* + 2.5 H2(g)", "rev-vdW-DF2": 0.77, "r²SCAN+rVV10": 0.85, "optB88-vdW": 0.8, "RPBE": 1.65, "range": "0.88 eV, 86% of their mean size (0.08 eV without RPBE)", "signs": "agree"}, "in_rev-vdW-DF2": {"bonded": "C to 2 Mo and 2 Si; N to 1 Mo", "bonds_to_the_slab_Å": {"C1–Si(s)": [1.85, 1.85], "C1–Mo(s)": [2.28, 2.61], "N2–Mo(s)": [2.34]}, "own_bonds_Å": {"C1–N2": 1.44, "N2–H3": 1.02, "N2–H4": 1.02}, "bader_charge_e": -1.61, "bader_charges_e": {"C1": -1.33, "N2": -1.04, "H3": 0.38, "H4": 0.39}, "work_function_eV": {"clean": 4.45, "with_it": 4.03}, "d_band_centre_of_the_bonded_atoms_when_clean_eV": -0.11, "largest_move_of_a_slab_atom_Å": 0.27, "wavenumbers_cm-1": "217 229 383 468 588 678 800 1087 1140 1558 3333 3428", "poses_and_their_eV_above_it_on_the_structures_mesh": [["C to 2 Mo and 2 Si; N to 1 Mo", 0.0], ["C to 1 Mo and 2 Si; N to 1 Mo", 0.01], ["C to 2 Mo and 2 Si", 0.2]], "structure_Å": "C1 0.00 0.00 0.90; N2 0.72 -0.63 1.98; H3 0.17 -1.27 2.57; H4 1.30 0.00 2.55; Si(s) -1.17 -1.08 -0.04; Si(s) 0.81 1.35 -0.05; Mo(s) -1.82 1.60 -0.06; Mo(s) 1.53 -1.38 -0.08"}, "run_times": ["a search for a fragment's poses with the learned potential PET-MAD (88 atoms): 153 s on 16 vCPUs (AMD EPYC).", "relaxations with a learned potential, and not DFT (88 atoms): 10 s on one shared H100.", "rev-vdW-DF2 relaxation of a slab, 5 runs (84 to 88 atoms): 23 to 169 s each on 16 vCPUs (AMD EPYC, Intel Xeon).", "rev-vdW-DF2 single point on a slab, with a search for lower electronic states, 4 runs (84 to 88 atoms): 35 to 324 s each on 16 vCPUs (AMD EPYC, Intel Xeon).", "r²SCAN+rVV10 single point on a slab, with a search for lower electronic states, 2 runs (84 to 88 atoms): 142 to 251 s each on 16 vCPUs (AMD EPYC, Intel Xeon).", "optB88-vdW single point on a slab, with a search for lower electronic states, 2 runs (84 to 88 atoms): 63 to 98 s each on 16 vCPUs (Intel Xeon).", "RPBE single point on a slab, with a search for lower electronic states, 2 runs (84 to 88 atoms): 57 to 101 s each on 16 vCPUs (Intel Xeon).", "rev-vdW-DF2 force constants of an adsorbate by finite differences in the DFT code (88 atoms): 603 s on 16 vCPUs (Intel Xeon)."]}